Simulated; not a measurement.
{"formula": "Sr3Lu4O9", "space_group": "R32", "property": "band gap", "method": {"name": "HSE06, without phonons or spin–orbit coupling, but for the values that name the coupling", "program": "dft"}, "notes": ["The change that spin–orbit coupling makes to the gap is from HSE06 made self-consistent with it."], "caution": "The crystal's structure or ground state is in some doubt; see the notes after the results.", "values": {"band_gap_eV": 4.71, "gap_type": "direct", "valence_top_at": "Γ", "conduction_bottom_at": "Γ", "least_direct_gap_eV": 4.71, "band_gap_with_spin_orbit_eV": 4.67, "least_direct_gap_with_spin_orbit_eV": 4.67}, "structure": {"cell": {"a": 5.865, "c": 24.673}, "sites": [["Sr", "3a", 0, 0, 0], ["Sr", "6c", 0, 0, 0.4133], ["Lu", "6c", 0, 0, 0.1558], ["Lu", "6c", 0, 0, 0.2816], ["O", "9d", 0.5832, 0, 0], ["O", "18f", 0.0135, 0.4187, 0.4435]], "relaxed_in": "r²SCAN", "starting_structure": "a calculated one from the Open Quantum Materials Database"}, "ground_state": {"method": "r²SCAN", "program": "dft", "energy_above_hull_meV_per_atom": 68, "band_gap_eV": 3.52, "magnetic_order": "none"}, "notes_on_the_results": {"notes": ["The remaining notes are on the crystal's structure and ground state.", "Another structure of this formula, one built by analogy with a form of Ba₃Lu₄O₉, in space group R3, lies 15 meV per atom below the crystal."], "on_the_method": {"known_error": "In our tests on crystals other than halides to which it gave 4 to 6 eV, HSE06 missed 14 measured band gaps by 0.4 eV on average, nearly always too narrow, and 28 edges of absorption by as much, either way."}}, "run_times": {"this_property": ["HSE06 single point with band energies (16 atoms, 25 k-points, bands at 3 k-points): 27 s on 16 vCPUs (AMD EPYC).", "r²SCAN+SOC single point with band energies (16 atoms, 36 k-points, with a search for the band edges over many further k-points): 20 s on 16 vCPUs (AMD EPYC).", "HSE06+SOC single point (16 atoms, 25 k-points): 92 s on 16 vCPUs (AMD EPYC).", "Together these used 37 vCPU-minutes."]}}